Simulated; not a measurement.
{"formula": "K6O(PO4)Cl", "space_group": "F-43m", "property": "band gap", "method": {"name": "HSE06, without phonons or spin–orbit coupling, but for the values that name the coupling", "program": "dft", "known_error": "In our tests on 150 semiconductors to which it gave 1 to 4 eV, HSE06 missed the measured gap by 0.3 eV on average, and was up to about 1 eV too narrow in ionic ones."}, "structure": {"cell": {"a": 10.489}, "sites": [["K", "24f", 0.2395, 0, 0], ["P", "4c", 0.25, 0.25, 0.25], ["O", "4a", 0, 0, 0], ["O", "16e", 0.3356, 0.3356, 0.3356], ["Cl", "4d", 0.75, 0.75, 0.75]], "relaxed_in": "r²SCAN", "starting_structure": "a calculated one, made by putting other elements into a structure from the Materials Project or the Crystallography Open Database and relaxing it with the learned potential PET-OMat"}, "values": {"band_gap_eV": 3.26, "gap_type": "indirect", "valence_top_at": "L", "conduction_bottom_at": "Γ", "least_direct_gap_eV": 3.31, "least_direct_gap_at": "Γ", "band_gap_with_spin_orbit_eV": 3.25}, "ground_state": {"method": "r²SCAN", "program": "dft", "energy_above_hull_meV_per_atom": 66, "band_gap_eV": 2.38, "magnetic_order": "none"}, "notes_on_the_results": {"notes": ["The gap with spin–orbit coupling is HSE06's, less the 0.01 eV that the coupling takes from the gap in r²SCAN on this structure."]}, "run_times": {"this_property": ["HSE06 single point with band energies (13 atoms, 3×3×3 k-mesh, bands at 4 k-points): 19 s on 16 vCPUs (Intel Xeon).", "r²SCAN+SOC single point with band energies (13 atoms, 3×3×3 k-mesh, with a search for the band edges over many further k-points): 19 s on 16 vCPUs (Intel Xeon).", "Together these used 10 vCPU-minutes.", "Of these, the runs added for a study of the band edges with spin–orbit coupling (methods run: r²SCAN+SOC) used 5.1 vCPU-minutes.", "A calculation may also rest on runs that weren't added for it."]}}